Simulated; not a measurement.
{"property": "how strain changes a hop's barrier", "host": "bixbyite Y2O3", "formula": "Y2O3", "defect": "an interstitial Ni", "symbol": "Ni_i", "method": "Plane-wave PAW DFT, in a supercell of 160 sites with one k-point away from Γ, Gaussian smearing of 0.01 eV and no symmetry, at 0 K and without vibrations, dispersion or spin–orbit coupling. The starts are the lowest form and the highest saddle of the lowest path for long-range travel that a search with elastic bands had found in r²SCAN, without strain and with an older build. r²SCAN relaxed the atoms to 0.005 eV/Å without strain, and to 0.01 at each strain of the series. The saddle, to twice those forces, came from a minimum-mode search that tested its curvature and order once but not its ends, and was mostly followed by relaxations across that mode and our own Newton steps along it. HSE06 and PBEsol each moved the atoms again, without strain. Each method has its own lattice and elastic constants, and its cutoff's middle is 570 eV in r²SCAN, 510 eV in HSE06 and 510 eV in PBEsol. Each relaxed cell was searched for lower electronic states. A strained one starts from the unstrained structure and magnetic order, so another form may come lower under strain. Dipoles come from the stress less the perfect supercell's, averaged over the defect's own symmetry.", "known_error": "This kind missed its check against measurements. The main methods missed five measured migration volumes, all small, by 93% of their mean size on average. Only one was in a host with a gap, germanium, where r²SCAN has the right sign but over twice the size. No saddle's anisotropy was checked. A migration volume can depend on the supercell's size, mostly in oxides and Ge. In r²SCAN a larger supercell changed 13 of 77 migration volumes by over 10% and 0.5 Å³, with a median of 19% among those. Ten of them were among the 32 in oxides, and two among the five in Ge.", "definitions": "Strain and stress are positive in tension. The conventional cell's a lies along x and its b in the plane of x and y, and tensors are listed as xx, yy, zz, yz, xz and xy. The elastic dipole is minus the formation energy's slope in the strain, with the atoms' chemical potentials fixed. The relaxation volume is that energy's slope in the pressure, where 1 Å³ is 6.24 meV/GPa. It's the crystal's change of volume at a fixed number of sites. An atom's listed neighbours are only its nearest, and may leave out bonds that are over about a tenth longer. The barrier is the saddle's energy over the lowest form's, which needn't lie beside it, and leaves out the defect's formation. The migration dipole is the saddle's less the mean over the lowest form's orientations, and a positive migration volume means that pressure raises the barrier. Under biaxial strain the crystal is a film on the named plane with a free face, and under uniaxial stress a bar along the named direction with free sides, both by linear elasticity. Slopes are for the printed orientation under each equivalent plane or direction. The series takes at each sign the one that lowers the energy most, as if the defect could turn, and does so for the form and the saddle separately, so it gives the easiest copy of this hop, which needn't be enough for long-range travel. The barrier's slopes hold only while a strain splits the lowest form's orientations by less than kT.", "notes": ["This charge needn't be the stable one at a given Fermi level.", "The series changes the barrier by more than the margin at which the search met another form. No such rival was strained, so at the larger strains this needn't be the barrier to travel.", "At a biaxial strain of -2% in r²SCAN, the saddle may have changed its form, as an atom moved 0.49 Å.", "At a biaxial strain of -1% in r²SCAN, the saddle may have changed its form, as an atom moved 0.49 Å and its energy is 74 meV lower than the stresses account for.", "At a biaxial strain of +1% in r²SCAN, the saddle may have changed its form, as an atom moved 0.48 Å and its energy is 119 meV lower than the stresses account for.", "At a biaxial strain of +2% in r²SCAN, the saddle may have changed its form, as an atom moved 0.52 Å."], "host_crystal": {"space_group": "Ia-3", "a_b_c_Å": {"r²SCAN": [10.609, 10.609, 10.609], "HSE06": [10.587, 10.587, 10.587], "PBEsol": [10.544, 10.544, 10.544]}, "volume_per_atom_Å3": {"r²SCAN": 14.93, "HSE06": 14.83, "PBEsol": 14.65}, "bulk_modulus_GPa": {"r²SCAN": 149, "HSE06": 149, "PBEsol": 149}, "elastic_constants_in_r²SCAN_GPa": {"C11": 223, "C12": 112, "C44": 75}, "band_gap_eV": {"r²SCAN": 4.67, "HSE06": 5.69, "PBEsol": 4.12}, "gap_under_pressure_meV_per_GPa": {"r²SCAN": 27.2, "HSE06": 28.9, "PBEsol": 25.6}}, "lowest_form": {"charge": 0, "net_spin_μB": 0, "structure_in_r²SCAN": {"point_group_within_0.1_Å": "2", "in_words": "One Ni lies between the sites, with 2 O at 1.81 Å and 1 Y at 2.41 Å.", "nearest_atoms_Å": ["Ni 0.00 0.00 0.00", "O -1.16 -0.53 1.28", "O 1.16 -0.53 -1.28", "Y 0.00 -2.41 0.00"]}, "Bader_charges_and_volumes_in_r²SCAN": "Ni +0.03 e and 15.8 Å³; the perfect host's O -1.47 e and 16.2 Å³; the perfect host's Y +2.21 e and 12.9 Å³", "elastic_dipole_eV": {"r²SCAN": [9.8, 10.5, 10.2, 0.0, -2.1, 0.0], "HSE06": [10.1, 11.4, 10.6, 0.0, -1.9, 0.0], "PBEsol": [9.2, 9.3, 9.4, 0.0, -2.2, 0.0]}, "relaxation_volume_Å3": {"r²SCAN": 11.0, "HSE06": 11.5, "PBEsol": 10.0}}, "saddle": {"charge": 0, "net_spin_μB": 0, "structure_in_r²SCAN": {"point_group_within_0.1_Å": "1", "in_words": "One Ni lies between the sites, with 1 O at 1.96 Å, 2 O at 2.23 to 2.25 Å, 1 Y at 2.27 Å, 1 Y at 2.65 Å and 1 Y at 2.83 Å. The host's other largest moves are Y by 0.54 Å.", "nearest_atoms_Å": ["Ni 0.00 0.00 0.00", "O -0.46 -1.88 -0.32", "O 2.12 0.59 -0.35", "O -0.16 0.73 2.12", "Y 1.46 -1.02 1.40", "Y -1.54 -0.77 -2.01", "Y -1.83 1.88 1.05"]}, "Bader_charges_and_volumes_in_r²SCAN": "Ni +0.19 e and 13.7 Å³", "elastic_dipole_eV": {"r²SCAN": [4.3, 7.0, 7.8, -1.3, 3.7, -0.3], "HSE06": [5.1, 6.7, 7.6, -1.1, 3.0, -0.5], "PBEsol": [3.9, 6.8, 7.3, -1.3, 3.6, -0.5]}, "relaxation_volume_Å3": {"r²SCAN": 6.9, "HSE06": 7.0, "PBEsol": 6.5}}, "hop": {"largest_moves_between_its_ends": "Ni by (-2.6, -0.8, 1.8) Å", "barrier_eV": {"r²SCAN": 1.57, "HSE06": 1.55, "PBEsol": 1.56}, "migration_dipole_eV": {"r²SCAN": [-5.8, -3.2, -2.4, -1.3, 3.7, -0.3], "HSE06": [-5.6, -4.0, -3.1, -1.1, 3.0, -0.5], "PBEsol": [-5.4, -2.5, -1.9, -1.3, 3.6, -0.5]}, "migration_volume_Å3": {"r²SCAN": -4.1, "HSE06": -4.5, "PBEsol": -3.5}, "slopes_of_the_barrier": {"meV_per_%_of_biaxial_strain": {"(0 0 1)": {"r²SCAN": 67, "HSE06": 65, "PBEsol": 59}, "(0 1 0)": {"r²SCAN": 50, "HSE06": 48, "PBEsol": 47}, "(1 0 0)": {"r²SCAN": -3, "HSE06": 16, "PBEsol": -11}}, "meV_per_%_of_strain_under_uniaxial_stress": {"[1 1 0]": {"r²SCAN": 30, "HSE06": 32, "PBEsol": 30}, "[1 -1 0]": {"r²SCAN": 24, "HSE06": 20, "PBEsol": 18}, "[1 0 -1]": {"r²SCAN": 64, "HSE06": 56, "PBEsol": 62}, "[1 0 1]": {"r²SCAN": -24, "HSE06": -17, "PBEsol": -24}, "[0 1 -1]": {"r²SCAN": -16, "HSE06": -6, "PBEsol": -19}, "[0 1 1]": {"r²SCAN": 14, "HSE06": 19, "PBEsol": 11}}}, "classical_rates_with_an_assumed_prefactor_of_1e13_per_s": {"at_400_°C": {"log10_of_hops_per_s": {"r²SCAN": 1.2, "HSE06": 1.4, "PBEsol": 1.3}, "factor_at_1_GPa_of_pressure": {"r²SCAN": 1.6, "HSE06": 1.6, "PBEsol": 1.5}, "range_of_the_methods_in_decades": 0.2}}}, "agreement_of_the_methods": "Each of the defect's volumes and slopes has 3 methods. Of the 12 that aren't close to zero, they differ on the sign of 1 (the biaxial slope for the barrier on (1 0 0)), and their range is a median 18% of the largest size.", "series_in_r²SCAN": {"hydrostatic_pressure": {"volume_change_%": [-1.5, 0.0, 1.5], "pressure_GPa": [2.31, 0.0, -2.16], "lowest_form": {"change_in_formation_energy_meV": [154, 0, -152], "mean_distance_from_Ni_to_its_2_nearest_O_Å": [1.806, 1.806, 1.807]}, "saddle": {"change_in_formation_energy_meV": [96, 0, -95], "mean_distance_from_Ni_to_its_1_nearest_O_Å": [1.96, 1.957, 1.952]}, "barrier_eV": [1.515, 1.572, 1.629]}, "biaxial_strain_on_(0 0 1)_unless_another_is_named": {"strain_%": [-2.0, -1.0, 0.0, 1.0, 2.0], "stress_GPa": [-4.7, -2.29, 0.0, 2.16, 4.2], "volume_change_per_unit_strain": 0.99, "lowest_form": {"plane": ["(0 1 0)", "(0 1 0)", null, "(1 0 0)", "(1 0 0)"], "change_in_formation_energy_meV": [206, 99, 0, -108, -216], "mean_distance_from_Ni_to_its_2_nearest_O_Å": [1.788, 1.797, 1.806, 1.802, 1.8]}, "saddle": {"plane": ["(0 0 1)", "(0 0 1)", null, "(1 0 0)", "(1 0 0)"], "change_in_formation_energy_meV": [-116, -77, 0, -278, -478], "mean_distance_from_Ni_to_its_1_nearest_O_Å": [2.107, 2.151, 1.957, 2.162, 2.156]}, "barrier_eV": [1.25, 1.395, 1.572, 1.402, 1.309]}, "uniaxial_stress_along_[1 1 0]_unless_another_is_named": {"strain_%": [-1.0, 0.0, 1.0], "stress_GPa": [-1.81, 0.0, 1.76], "volume_change_per_unit_strain": 0.4, "lowest_form": {"direction": ["[1 0 1]", null, "[1 0 -1]"], "change_in_formation_energy_meV": [12, 0, -60], "mean_distance_from_Ni_to_its_2_nearest_O_Å": [1.807, 1.806, 1.814]}, "saddle": {"direction": ["[1 0 -1]", null, "[1 0 1]"], "change_in_formation_energy_meV": [-30, 0, -70], "mean_distance_from_Ni_to_its_1_nearest_O_Å": [1.938, 1.957, 1.926]}, "barrier_eV": [1.529, 1.572, 1.562]}}, "run_times": ["r²SCAN relaxation and search for lower states of the perfect supercell, in the DFT code (160 atoms): 117 s on 16 vCPUs (AMD EPYC).", "r²SCAN relaxation and search for lower states, in the DFT code (161 atoms): 345 s on 16 vCPUs (AMD EPYC 9755).", "r²SCAN relaxations and searches for lower states under strain of the perfect supercell, in the DFT code, 6 runs (160 atoms): 205 to 550 s each on 16 vCPUs (AMD EPYC).", "r²SCAN relaxations and searches for lower states under strain, in the DFT code (161 atoms): 4,870 s on 16 vCPUs (Intel Xeon).", "r²SCAN saddle search and search for lower states, in the DFT code (161 atoms): 1,402 s on 16 vCPUs (AMD EPYC 9755).", "r²SCAN saddle searches and searches for lower states under strain, in the DFT code (161 atoms): 6,107 s on 16 vCPUs (Intel Xeon 6975P-C).", "HSE06 relaxation and search for lower states of the perfect supercell, in the DFT code (160 atoms): 39 s on one H200.", "HSE06 relaxation and search for lower states, in the DFT code (161 atoms): 48 s on one H100.", "HSE06 saddle search and search for lower states, in the DFT code (161 atoms): 79 s on one H100.", "PBEsol relaxation and search for lower states of the perfect supercell, in the DFT code (160 atoms): 136 s on 8 vCPUs (AMD EPYC).", "PBEsol relaxation and search for lower states, in the DFT code (161 atoms): 193 s on 8 vCPUs (AMD EPYC 9755).", "PBEsol saddle search and search for lower states, in the DFT code (161 atoms): 326 s on 8 vCPUs (AMD EPYC 9755)."]}